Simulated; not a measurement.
{"formula": "Ce2RuAl", "space_group": "P6_3cm", "property": "magnetic ground state among collinear orders", "method": {"name": "r²SCAN", "program": "dft", "known_error": "On compounds of Ce, Yb and the actinides in our tests, it told rightly whether a magnet has a net moment or is an antiferromagnet in 29 of 41, and gave moments to 30 of 43 that have no magnetic order. Its competing phases and elements may have used any of our builds. Put on one zero, their energies agreed within 0.13 meV per atom in nine of ten, but about one magnetic run in fifty ended in another state."}, "notes": ["The moments are spins alone, and a site's is that within a sphere whose radius is about 0.4 of its atom's shortest bond.", "A label such as Ce1 counts that element's sites, in the structure's order.", "The polarisation is averaged over about 0.1 eV.", "r²SCAN leaves the 4f electron of trivalent Ce at the Fermi level, which can make an insulator a metal. A partly filled 4f shell has several states in r²SCAN, and a calculation can end in one that is up to 0.1 eV per atom above the lowest.", "r²SCAN can give a metal moments that are too large, or that the real one lacks, and can choose the wrong order.", "The moment on Ce is the spin alone, without the orbital moment, which opposes the spin and is usually larger."], "caution": "Some of these results are doubtful; see the notes after them.", "values": {"magnetic_order": "ferromagnetic", "kind_of_order_is_decided_in_this_method": false, "net_moment_μB_per_formula_unit": 0.88, "magnetisation_T": 0.12, "site_moments_μB": {"Ce1": 0.55, "Ce2": 0.21, "Ru": -0.08}, "spin_polarisation_at_fermi_level_percent": 32, "list_of_orders": [{"order": "parallel spins", "energy_meV_per_magnetic_atom": 0}, {"order": "spins opposed in 2/3 of the Ce1–Ce1 pairs at 5.14 Å and none at 5.31 Å", "energy_meV_per_magnetic_atom": 1.2}, {"order": "spins opposed in none of the Ce1–Ce1 pairs at 5.14 Å and half at 5.31 Å", "energy_meV_per_magnetic_atom": 2.6}, {"order": "spins opposed in 2/3 of the Ce1–Ce1 pairs at 5.14 Å and all at 5.31 Å", "energy_meV_per_magnetic_atom": 4.6}]}, "structure": {"cell": {"a": 7.821, "c": 9.847}, "sites": [["Ce", "6c", 0.2543, 0, 0], ["Ce", "6c", 0.4225, 0, 0.3188], ["Ru", "6c", 0.3484, 0, 0.6659], ["Al", "2a", 0, 0, 0.2477], ["Al", "4b", "1/3", "2/3", 0.0848]], "relaxed_in": "r²SCAN", "starting_structure": "a calculated one from the Materials Project"}, "ground_state": {"method": "r²SCAN", "program": "dft", "energy_above_hull_meV_per_atom": 0}, "notes_on_the_results": {"notes": ["By their coarse meshes of k-points, the list's energies can be several meV off.", "The magnetic order is undecided, since the lowest states are too close to rank with confidence. One of them has opposed spins and no net moment, and the values are for another.", "This is the lowest state found from 14 collinear starts. The list's distances and energies, per magnetic atom, are from rougher runs with fewer k-points, on the structure relaxed from parallel spins. With the full k-points, and relaxed only where that promised a gain, the best other state lies 1.1 meV per magnetic atom higher. The list leaves out further states, from +6.5 up. The atoms that count as magnetic here are half of the Ce."]}}